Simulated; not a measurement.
{"formula": "LaInSb2", "space_group": "P4/mmm", "property": "electric field gradients and quadrupole couplings", "method": {"name": "r²SCAN+rVV10", "program": "dft", "known_error": "In our tests on 74 crystals, 83 quadrupole couplings of various elements lay typically 10% from the measured ones, and within 25% four times in five, though small ones can be far off."}, "notes": ["The gradients are for atoms at rest. Vzz is the tensor's principal value of largest size. A coupling is the size of eQVzz/h, for the isotope's tabulated quadrupole moment Q (Stone, IAEA, INDC(NDS)-0833, 2021).", "Spin–orbit coupling is left out, which can move the gradients at and beside In and Sb. In our tests it moved some heavy elements' by next to nothing, and Bi's in Bi₂Se₃ by over half."], "caution": "Some of these results are doubtful; see the notes after them.", "values": {"sites": {"La": {"Vzz_1e21_V_per_m2": -5.02, "asymmetry": 0.0, "isotope": "139La", "quadrupole_coupling_size_MHz": 25.0, "highest_NQR_line_MHz": 5.36}, "In": {"Vzz_1e21_V_per_m2": 5.75, "asymmetry": 0.0, "isotope": "115In", "quadrupole_coupling_size_MHz": 107, "highest_NQR_line_MHz": 17.9}, "Sb": {"Vzz_1e21_V_per_m2": 30.7, "asymmetry": 0.04, "Vzz_axis": "at right angles to c", "isotope": "121Sb", "quadrupole_coupling_size_MHz": 403, "highest_NQR_line_MHz": 121}}}, "structure": {"cell": {"a": 4.979, "c": 4.454}, "sites": [["La", "1a", 0, 0, 0], ["In", "1c", 0.5, 0.5, 0], ["Sb", "2e", 0, 0.5, 0.5]], "relaxed_in": "r²SCAN+rVV10", "starting_structure": "a calculated one from the Alexandria database"}, "ground_state": {"method": "r²SCAN+rVV10", "program": "dft", "energy_above_hull_meV_per_atom": 139, "magnetic_order": "none"}, "notes_on_the_results": {"notes": ["Among the atoms of Sb, Vzz lies along 2 different directions.", "By Löwdin's projections, Sb's p orbital along the axis of Vzz holds 0.95 electrons, and the two across it 1.18 each on average. These counts move charge from anions to cations, so they compare only between sites with like neighbours, and to about 0.03 electron. In our tests such counts followed large changes of a gradient, but not always those of about 10%.", "At La and In, a coarser mesh of k-points may change the gradient by up to a quarter, or by 0.04 × 10²¹ V/m² where it is small."]}, "run_times": {"this_property": ["r²SCAN+rVV10 single point with electric field gradients, 2 runs (4 atoms): 11 s (3,528 k-points) and 31 s (9,248 k-points) on 16 vCPUs (Intel Xeon).", "r²SCAN+rVV10 single point (4 atoms, 1,936 k-points): 26 s on 4 vCPUs (Intel Xeon).", "Together these used 13 vCPU-minutes."]}}